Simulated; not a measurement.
{"film": "amorphous InGaZnO₄", "defect": "an oxygen vacancy", "method": "Plane-wave PAW DFT in VASP 6.6.1, with the potentials In_d, Ga_d_GW, Zn, O and H, at 450 eV, in a periodic amorphous cell of about 72 metal atoms, made self-consistent at the one k-point (¼, ¼, ¼). Each run begins with a rough one in PBEsol, which in a charged cell gives a BRMIX warning, as it starts from neutral atoms. Every run is a single point at a structure that r²SCAN relaxed in our DFT code, in a cell that a learned potential had quenched. A defect's structure is a minimum from a search about one site. It needn't be the lowest there, nor its charge the stable one. The cell has one defect for about 100 O, and a uniform background cancels any charge. Its O are matched to the perfect film's by the least movement, which also names any vacant site, and a distance from the defect is from the nearest of that site and its H. r²SCAN and LAK are meta-GGAs, and HSE06 is a screened hybrid. A shift is a core electron's binding energy, as XPS sees it, less its element's mean in the perfect cell. An initial-state shift has no hole, and is that of the depth of r²SCAN's 1s level, for the metals too. A shift with the hole comes from the cost in total energy of taking an electron from one atom's O 1s, In 3d, Ga 2p or Zn 2p shell and out of the cell, while the valence electrons relax, without spin, and the atoms and the other core electrons are held. That cost less the 1s level's depth is set against its mean over eight O, or two atoms of that metal, drawn at random from the perfect cell, and the difference is added to the initial-state shift. A defect's cell is aligned with the perfect one on the levels of the half of the atoms that lie furthest from the defect. The atoms described are any hydroxyl's O, the nearest metal to any H on metal and, where electrons are trapped, the nearby metal or pair of metals whose spheres gain most s electrons in r²SCAN. Beside an H, those must also match the metals that hold the electrons in our DFT code. If that leaves no O or no metal, the most changed one is added, which is that within 4 Å whose 1s level the defect moves most, up or down. In, Ga and Zn count as bonded to O within 2.65, 2.35 and 2.5 Å, and to H within 2.45, 2.2 and 2.25, and H to O within 1.3.", "film's_making": "The film is modelled by 8 cubic, periodic and stoichiometric cells of 168 atoms, with no surface and no hydrogen of their own. A learned potential cooled each from a melt, at 10 K/ps from 1,900 to 700 K, at no pressure. r²SCAN relaxed the cells to zero pressure, though a cube keeps a shear stress of about 1 GPa, and aged them: it put a vacancy (neutral, and +2) or a proton at each O, or a hydride beside each metal atom, relaxed, undid that and relaxed again, and kept any form that was over 0.04 eV lower with no O–O or metal–metal bond. A wider search can still find lower ones. A sputtered or ALD film isn't made so, and its structure may differ.", "known_errors": "An initial-state shift can have the wrong sign beside a defect: in our first 450 or so defects, r²SCAN's hole added 0.4 to 1.0 eV at a hydroxyl, and took 0.3 to 1.0 eV from a metal with trapped electrons, 0.2 ± 0.1 from a hydride's metal and 0.1 ± 0.2 from an O beside a vacancy. Beside a charged defect that was alone, with no free carriers, the shifts would be roughly 0.2 eV higher for each positive charge and lower for each negative one, which can be 100% of them, and that isn't added. The few drawn atoms leave the zero of the shifts with a hole unsure by about 0.04 eV, or 8% of a shift of 0.5 eV. In five defects' cells, a cutoff of 600 eV or four k-points moved r²SCAN's shifts by at most 0.01 eV, or 2% of their mean size. Between gases, such shifts were within about 5% of those of PySCF with all electrons, though each metal had only two or three gases. No larger cell was tried, and no second code has repeated a film.", "lab_check": "Against hydroxyls' measured O 1s shifts in eight crystalline hydroxides and oxyhydroxides, r²SCAN's were 14% (0.16 eV) off on average, mostly too small, which passes our bar of 25%. LAK's and HSE06's were 12% off. In amorphous InGaZnO₄, ZnGa₂O₄ and ZnAl₂O₄, seven separations of O 1s from a metal's line, less the same in that metal's own oxide, were 92% (0.23 eV) off in r²SCAN, which misses that bar, though the sources themselves scatter by 0.1 to 0.3 eV. The shifts of metal–metal bonds in GaSe and InSe had the right sign and were 33% too small, but are too few for a test. No shift at a vacancy or a hydride was checked.", "series": "XPS shifts: oxygen vacancies in amorphous InGaZnO₄", "cell": {"name": "cell 1, site 119", "atoms_with_no_defect": "In24 Ga24 Zn24 O96", "side_Å": 12.93, "film's_density_g/cm³": 5.84}, "charge": "+2", "metals_about_the_vacant_site_in_the_perfect_film": "In2Ga", "atoms_within_4_Å_of_the_defect_or_described_below,_by_their_numbers_in_this_cell,_xyz_in_Å": "the vacant site: 0.00 0.00 0.00; In 18: 2.06 0.05 1.09; O 105: -0.27 -0.48 2.28; In 14: -0.25 -2.18 1.15; O 88: 1.80 -2.01 0.56; O 131: 0.21 1.56 -2.28; O 82: 2.43 1.39 -0.41; O 99: 0.12 2.85 0.71; Ga 37: -1.66 2.40 0.75; O 115: 0.42 -2.19 -2.03; O 112: -1.70 -2.51 -0.17; O 159: -2.27 1.87 -0.90; In 12: 0.08 -0.35 -3.17; Ga 38: 2.04 1.56 -2.22; O 80: 1.65 1.20 2.79; O 142: -2.47 1.44 2.03; Ga 35: -3.11 0.38 -1.72; Ga 29: 2.10 -2.59 -1.34; O 78: -1.99 -0.28 -3.01; Ga 26: 1.05 2.87 2.28; O 166: 2.18 -0.08 -3.15; Ga 39: -0.96 -3.45 -1.61; In 6: -2.30 -0.31 3.17", "atoms": [{"line": "O 1s of atom 105", "is": "the most changed O within 4 Å", "neighbours_(and_how_many_O_each_metal_has)": "Ga at 2.03 Å (5 O), In at 2.04 Å (4 O), In at 2.22 Å (6 O)", "from_the_defect_Å": 2.34, "in_the_perfect_film": "Ga at 1.93 Å (5 O), In at 2.05 Å (5 O), In at 2.10 Å (6 O), Zn at 2.34 Å (5 O)", "moved_from_there_Å": 0.55, "initial-state_shift_in_r²SCAN_eV": 0.51, "of_which_the_change_from_the_perfect_film_eV": 0.8, "shift_with_the_hole_eV": {"r²SCAN": 0.28, "LAK": 0.32, "HSE06": 0.33}}, {"line": "In 3d of atom 14", "is": "the most changed metal within 4 Å", "neighbours": "O at 1.99, 2.04, 2.06 and 2.14 Å; nearest metal Zn at 3.09 Å", "from_the_defect_Å": 2.47, "in_the_perfect_film": "O at 2.01, 2.05, 2.14, 2.15 and 2.18 Å; nearest metal In at 3.07 Å", "moved_from_there_Å": 0.35, "initial-state_shift_in_r²SCAN_eV": 0.67, "of_which_the_change_from_the_perfect_film_eV": 0.8, "shift_with_the_hole_eV": {"r²SCAN": 0.71, "LAK": 0.71, "HSE06": 0.77}}], "other_atoms_within_4_Å": {"columns": "the atom (and its neighbours), its distance from the defect in Å, its initial-state shift in r²SCAN, and the change in that from the perfect film, in eV", "rows": ["In 18 (4 O, was 5 O) 2.33 0.76 0.51", "O 88 (In3Ga) 2.75 1.38 0.70", "O 131 (In2Ga) 2.77 -0.34 0.05", "O 82 (InGaZn) 2.82 -0.06 0.13", "O 99 (Ga2Zn) 2.94 0.65 0.54", "Ga 37 (4 O) 3.01 0.32 0.48", "O 115 (InGa2) 3.02 0.61 0.12", "O 112 (InGaZn) 3.04 0.35 0.44", "O 159 (InGa2) 3.07 0.36 0.18", "In 12 (5 O) 3.19 0.09 -0.06", "Ga 38 (4 O) 3.39 -0.16 -0.21", "O 80 (InGa2) 3.45 0.87 0.45", "O 142 (InGaZn) 3.51 -0.14 0.10", "Ga 35 (4 O) 3.57 0.01 0.04", "Ga 29 (4 O) 3.60 0.07 0.20", "O 78 (InGaZn) 3.62 0.07 0.01", "Ga 26 (4 O) 3.81 0.38 0.23", "O 166 (In2Ga) 3.83 -0.21 -0.01", "Ga 39 (4 O) 3.93 0.04 0.18", "In 6 (6 O) 3.93 -0.20 0.28"]}, "initial-state_shifts_in_r²SCAN_of_the_cell's_95_O": {"mean_change_from_the_perfect_film_of_the_12_within_4_Å_eV": 0.29, "greatest_eV": {"here": 1.38, "at_the_same_sites_in_the_perfect_film": 0.9}, "number_over_+0.8_eV": {"here": 4, "at_the_same_sites_in_the_perfect_film": 1}}, "rough_addition_to_the_shifts_beside_the_defect_if_it_were_alone,_with_no_background_or_free_carriers,_as_a_point_charge_in_the_film's_calculated_static_permittivity_eV": 0.4, "mean_seconds_for_one_hole_on_16_vCPUs,_with_the_last_two_starting_from_r²SCAN's_orbitals": {"the start in PBEsol": 344, "r²SCAN": 429, "LAK": 394, "HSE06": 2424}, "run_times": ["r²SCAN ground state, with core levels and field gradients, in VASP, 2 runs (167 to 168 atoms): 577 to 793 s each on 16 vCPUs (AMD EPYC).", "single points with a core hole in r²SCAN, then LAK, then HSE06, in VASP, 2 runs (167 atoms): 3,363 to 3,823 s each on 16 vCPUs (AMD EPYC).", "LAK ground state, with core levels and field gradients, in VASP (167 atoms): 1,110 s on 16 vCPUs (AMD EPYC).", "HSE06 ground state, with core levels and field gradients, in VASP (167 atoms): 3,844 s on 16 vCPUs (AMD EPYC)."]}